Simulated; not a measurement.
{"formula": "BaNi4Bi12", "space_group": "Im-3", "property": "Bader charges", "method": {"name": "r²SCAN+rVV10, with Bader's analysis of the density", "program": "our DFT code", "known_error": "In our tests on over 100 crystals, our DFT code's and VASP's mean charges of an element differed by 0.01 e in the median, and by about 0.3 e at most, in perchlorates, where our DFT code's match a calculation with all the electrons."}, "notes": ["A Bader charge is not an oxidation state: in a salt it's usually smaller, and in an alloy it also counts how the atoms share the space.", "Our own script averages the atoms' charges, and gives any maximum of the density on a bond between two like atoms of a non-metal or metalloid to those atoms.", "Electrons between the atoms, as in an electride, count as an atom's unless the density has a maximum there.", "The values leave out spin–orbit coupling."], "structure": {"cell": {"a": 9.655}, "sites": [["Ba", "2a", 0, 0, 0], ["Ni", "8c", 0.25, 0.25, 0.25], ["Bi", "24g", 0, 0.1652, 0.3359]], "relaxed_in": "r²SCAN+rVV10", "starting_structure": "a calculated one from the Alexandria database"}, "values": {"mean_charges_e": {"Ba": 1.19, "Ni": -0.26, "Bi": -0.01}, "mean_basin_volumes_Å3": {"Ba": 26.5, "Ni": 15.2, "Bi": 30.2}}, "ground_state": {"method": "r²SCAN+rVV10", "program": "our DFT code", "energy_above_hull_meV_per_atom": 9, "magnetic_order": "none"}, "run_times": {"this_property": ["Our DFT code, r²SCAN+rVV10 single point with Bader charges (17 atoms, 6×6×6 k-mesh): 19 s on 16 vCPUs (AMD EPYC)."]}}